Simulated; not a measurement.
{"formula": "LiTaO2", "space_group": "P6_3/mmc", "property": "point defect", "of": {"defect": "O vacancy"}, "method": {"name": "HSE06 supercell at one k-point, with the atoms held where r²SCAN left them after a search in PBEsol, and corrected for its size", "program": "VASP 6.6.1, with our DFT code for the band gap and the permittivities, and pydefect 0.10.1 for the correction", "known_error": "Seven anion vacancies' levels were 0.5 eV from measured ones on average."}, "notes": ["Charges from +2 to −2 were calculated, in a supercell of 96 atoms whose images lie 10.0 Å apart. There, at one mean-value k-point, away from Γ, VASP relaxed ten defect structures with PBEsol, and then, with r²SCAN, the best at each charge that the defect held. A relaxation stops, often at its first step in the second functional, once it is predicted to gain under 4 meV more in the first or 8 meV in the second, and that gain is counted. One that runs out of steps may have up to 50 meV left. The size correction (after Kumagai and Oba) uses a static permittivity of 8.7 to 16.7 by axis.", "In such a compound of Ta, HSE06's gap may be too wide as well as too narrow, and the levels' depths err with it.", "The remaining notes are on the crystal's structure and ground state.", "The gap in r²SCAN is typically 20 to 30% too narrow, by our tests.", "With spin–orbit coupling a gap in r²SCAN is usually too narrow, so it needn't be nearer the real one than the gap without."], "caution": "Some of these results are doubtful; see the notes after them.", "structure": {"cell": {"a": 2.891, "c": 10.48}, "sites": [["Li", "2a", 0, 0, 0], ["Ta", "2c", "1/3", "2/3", 0.25], ["O", "4f", "1/3", "2/3", 0.6227]], "relaxed_in": "r²SCAN", "starting_structure": "a calculated one from the Alexandria database"}, "values": {"host_band_gap_eV": 2.69, "stable_charges": [0, -1, -2], "transition_levels": [{"charges": "0/-1", "above_valence_band_eV": 2.07, "below_conduction_band_eV": 0.63}, {"charges": "-1/-2", "above_valence_band_eV": 2.57, "below_conduction_band_eV": 0.13}]}, "ground_state": {"method": "r²SCAN", "program": "our DFT code", "energy_above_hull_meV_per_atom": 0, "magnetic_order": "none"}, "notes_on_the_results": {"notes": ["VASP then ran HSE06 on three of the defect's structures and on the perfect cell, with the atoms held. Those are the states that were stable in r²SCAN or might become so, and the hybrid hasn't tested any other charge. The valence-band top is the perfect cell's highest level, moved by r²SCAN's step from its k-point to the true top, and the gap of 2.7 eV is HSE06's by our DFT code. These values leave out spin–orbit coupling, which narrows the ground state's gap by 0.22 eV.", "As the Fermi level rises through the gap, the defect's charge goes from 0 to −1, then −2. (0/−1) lies 2.07 eV above the valence-band top and 0.63 eV below the conduction-band bottom. (−1/−2) lies 2.57 eV above the valence-band top and 0.13 eV below the conduction-band bottom. No positive state was found to be stable in the gap.", "Counting from the valence-band top, the study from r²SCAN's energies, in the same gap, has (0/−1) at 1.98 eV; (−1/−2) at 2.46 eV.", "At a charge of 0, its 3 nearest Li (at first 2.11 Å away) move about 0.05 Å outwards, and its 3 nearest Ta (at first 2.14 Å away) move by under 0.05 Å on average. At a charge of −1, with one unpaired electron and 43% of the atoms' spin on one Ta, its 3 nearest Li (at first 2.11 Å away) move by under 0.05 Å on average, and its 3 nearest Ta (at first 2.14 Å away) move by under 0.05 Å on average. At a charge of −2, its 3 nearest Li (at first 2.11 Å away) move by under 0.05 Å on average, and its 3 nearest Ta (at first 2.14 Å away) move by under 0.05 Å on average.", "That near the conduction-band bottom, and at so high a charge, (−1/−2) may not lie in the gap at all, given the error of the correction for the cell's size."]}, "run_times": {"this_property": ["Our DFT code, r²SCAN single point (8 atoms, 192 k-points): 3 s on 4 vCPUs (Intel Xeon 6975P-C).", "Our DFT code, HSE06 single point with band energies (8 atoms, 192 k-points, bands at 3 k-points): 24 s on 16 vCPUs (AMD EPYC).", "Our DFT code, r²SCAN single point with band energies (8 atoms, 300 k-points, bands at 4 k-points): 6 s on 4 vCPUs (AMD EPYC).", "Our DFT code, r²SCAN DFPT Γ-point phonons, permittivity and Born charges with their ground state (8 atoms, 243 k-points, further k-points of its own for the field's response): 12 s on 16 vCPUs (AMD EPYC).", "pydefect, finite-size charge corrections, 12 runs: 2 s each on 4 vCPUs, summing to 24 s.", "Its runs, timed or not, include those on the perfect crystal, and the semilocal search for the defect's structures."]}}